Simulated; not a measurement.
{"formula": "Au2B2SeS3", "space_group": "C2", "property": "Seebeck coefficient against doping and temperature", "of": {"carriers": "electrons"}, "method": {"name": "Boltzmann equation at a constant relaxation time, on r²SCAN's bands with spin–orbit coupling", "program": "The DFT code and BoltzTraP2 26.3.1", "known_error": "In our only tests with gaps over 1 eV in r²SCAN, on three oxides and TiCoSb, whose gaps reach 2.2 eV, it fell short of all 14 measured coefficients, typically by a third."}, "notes": ["BoltzTraP2 interpolated the bands from 460 k-points that symmetry leaves distinct, and misses further points near the edges by about 2 meV.", "Each mass is that of one parabolic band with as many electrons and the same conductivity or Seebeck coefficient.", "The values without an axis are for grains of all orientations side by side. In so low a symmetry the axes are the conductivity's principal ones, which are found anew at each doping and temperature.", "While one sign of carrier conducts, the coefficient depends on how the relaxation time changes with energy, and not on its length. The second set of values has scattering in proportion to the density of states, which in doped crystals missed measurements by more, nearly always falling short, and sometimes had the wrong sign.", "Doping only moves the Fermi level in the static crystal's bands, which is crude at 10²¹ per cm³. Phonon drag and polarons are left out, and whether the crystal can be so doped or so heated isn't calculated.", "The remaining notes are on the crystal's structure and ground state.", "The gap in r²SCAN is typically 20 to 30% too narrow, by our tests.", "With spin–orbit coupling a gap in r²SCAN is usually too narrow, so it needn't be nearer the real one than the gap without."], "caution": "Some of these results are doubtful; see the notes after them.", "structure": {"cell": {"a": 10.581, "b": 5.369, "c": 5.576, "beta": 122.32}, "sites": [["Au", "4c", 0.1214, 0, 0.8038], ["B", "4c", 0.1324, 0.5211, 0.3888], ["Se", "2a", 0, 0.7155, 0], ["S", "2b", 0, 0.3689, 0.5], ["S", "4c", 0.2295, 0.2528, 0.3184]], "relaxed_in": "r²SCAN", "starting_structure": "a guess, made by putting other elements into a known structure and scaling its cell"}, "values": {"net_doping_per_cm3": [1e+18, 1e+19, 1e+20, 1e+21], "seebeck_coefficient_microvolt_per_K": {"300 K": [-339, -157, -55, -53], "600 K": [-448, -258, -137, -100], "900 K": [-559, -367, -219, -137]}, "seebeck_coefficient_with_scattering_by_density_of_states_microvolt_per_K": {"300 K": [-284, -110, -5, 16], "600 K": [-372, -182, -29, 24], "900 K": [-438, -244, -73, 21]}, "seebeck_coefficient_by_axis_microvolt_per_K": {"best conducting": {"300 K": [-338, -156, -51, -62], "600 K": [-443, -253, -131, -114], "900 K": [-552, -361, -215, -152]}, "second": {"300 K": [-341, -160, -56, -51], "600 K": [-447, -257, -157, -99], "900 K": [-583, -392, -248, -139]}, "third": {"300 K": [-337, -157, -61, -39], "600 K": [-454, -267, -123, -76], "900 K": [-540, -348, -190, -106]}}, "conductivity_over_relaxation_time_1e18_per_ohm_m_s": {"300 K": [0.088, 0.85, 6.5, 46], "600 K": [0.077, 0.75, 6.2, 41], "900 K": [0.062, 0.61, 5.3, 36]}, "conductivity_over_relaxation_time_by_axis_1e18_per_ohm_m_s": {"best conducting": {"300 K": [0.11, 1.0, 7.4, 57], "600 K": [0.091, 0.89, 7.0, 51], "900 K": [0.072, 0.7, 5.9, 45]}, "second": {"300 K": [0.08, 0.77, 6.3, 50], "600 K": [0.071, 0.69, 5.9, 45], "900 K": [0.06, 0.6, 5.5, 39]}, "third": {"300 K": [0.079, 0.75, 5.9, 30], "600 K": [0.07, 0.68, 5.7, 27], "900 K": [0.055, 0.54, 4.5, 23]}}, "undoped_seebeck_coefficient_microvolt_per_K": {"900 K": -430}, "undoped_seebeck_coefficient_with_scattering_by_density_of_states_microvolt_per_K": {"900 K": -757}, "undoped_seebeck_coefficient_by_axis_microvolt_per_K": {"best conducting": {"900 K": -456}, "second": {"900 K": -332}, "third": {"900 K": -497}}, "undoped_conductivity_over_relaxation_time_1e18_per_ohm_m_s": {"900 K": 0.00028}, "undoped_conductivity_over_relaxation_time_by_axis_1e18_per_ohm_m_s": {"best conducting": {"900 K": 0.00031}, "second": {"900 K": 0.00027}, "third": {"900 K": 0.00026}}, "undoped_carriers_of_each_sign_per_cm3": {"900 K": 3200000000000000.0}, "fermi_level_above_the_conduction_band_bottom_eV": {"300 K": [-0.04, 0.04, 0.22, 0.45], "600 K": [-0.13, 0.0, 0.18, 0.42], "900 K": [-0.27, -0.09, 0.12, 0.38]}, "conductivity_mass_in_electron_masses": {"300 K": [0.32, 0.33, 0.43, 0.62], "600 K": [0.36, 0.37, 0.46, 0.68], "900 K": [0.45, 0.46, 0.53, 0.79]}, "seebeck_mass_in_electron_masses": {"300 K": [0.3, 0.3, 0.4, 1.8], "600 K": [0.35, 0.36, 0.58, 1.8], "900 K": [0.55, 0.58, 0.81, 1.8]}, "highest_power_factor_over_relaxation_time_1e10_W_per_m_K2_s": {"300 K": 13, "600 K": 41, "900 K": 67}, "doping_at_that_power_factor_per_cm3": {"300 K": 1e+21, "600 K": 1e+21, "900 K": 1e+21}, "seebeck_coefficient_at_that_power_factor_microvolt_per_K": {"300 K": -53, "600 K": -100, "900 K": -137}, "with_a_coefficient_of_at_least_100_microvolt_per_K": {"highest_power_factor_over_relaxation_time_1e10_W_per_m_K2_s": {"300 K": 2.1}, "doping_at_that_power_factor_per_cm3": {"300 K": 1e+19}, "seebeck_coefficient_at_that_power_factor_microvolt_per_K": {"300 K": -137}}, "gap_of_these_bands_eV": 1.55}, "ground_state": {"method": "r²SCAN", "program": "dft", "energy_above_hull_meV_per_atom": 252, "magnetic_order": "none"}, "notes_on_the_results": {"notes": ["The bands have a gap of 1.55 eV, against a gap of 1.70 eV without spin–orbit coupling.", "Within 0.3 eV of their bottom, the conduction bands have minima at Γ (one valley), at the zone-boundary point k = (0.5, 0.5, −0.5) (2 valleys, 0.29 eV higher) and at Γ (one valley, 0.30 eV higher). Here k is in the reciprocal axes of the conventional cell. Valleys with a barrier of under 15 meV between them count as one.", "The undoped values hang on the gap, and the coefficient above all on the assumption that electrons and holes have the same relaxation time. At 900 K they hold only for a perfect crystal, since a real one's defects can outnumber so few carriers. At 900 K the coefficient can be tens of μV/K off, since the sums count no state over 18 kT from the Fermi level. At 300 and 600 K the gap is too wide for the sums to give them.", "The highest power factor is sought among the dopings of 10¹⁷ to 10²¹ per cm³ that give the coefficient the carriers' own sign, and leave the Fermi level within 0.5 eV of the gap. At 300, 600 and 900 K it is still rising at one of those limits. At 300 K its coefficient is under 100 μV/K in size, so the carriers' own conduction of heat would leave a poor thermoelectric.", "The remaining notes are on the crystal's structure and ground state.", "The crystal's relaxation moved far from the starting structure.", "Started from a learned potential's guess instead, DFT relaxes the crystal into another form, with space group C2 and 16.65 Å³ per atom, which is 5 meV per atom lower, and which the energy above the hull doesn't count."]}, "run_times": {"this_property": ["r²SCAN+SOC single point with band energies, 3 runs (8 atoms, 72 k-points): from 9 s (bands at 88 k-points) to 40 s (bands at 153 k-points) on 16 vCPUs, summing to 85 s.", "r²SCAN+SOC single point with band energies (8 atoms, 72 k-points, bands at 5 k-points): 20 s on 4 vCPUs (Intel Xeon).", "BoltzTraP2, band interpolation and Boltzmann transport (8 atoms, 14 bands, 460 irreducible k-points): 40 s on 4 vCPUs (Intel Xeon).", "BoltzTraP2, band interpolation and search for valleys (8 atoms, 14 bands, 460 irreducible k-points): 31 s on 4 vCPUs (Intel Xeon).", "Together these used 29 vCPU-minutes."]}}